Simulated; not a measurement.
{"formula": "K2Mg3S4", "space_group": "P2/c", "property": "refractive index and optical absorption", "method": {"name": "r²SCAN+rVV10 by independent particles, moved to HSE06's gap, without excitons, local fields, phonons or spin–orbit coupling", "program": "dft", "known_error": "In our tests on 54 crystals with direct gaps over 1.2 eV, it missed the refractive index measured below the gap by 3% on average, while Abbe numbers were about a quarter too high, and absorption near the edge was often only half the measured."}, "notes": ["The remaining notes are on the crystal's structure and ground state.", "The gap in r²SCAN+rVV10 is typically 20 to 30% too narrow, by our tests."], "values": {"refractive_index_at_long_wavelengths": 1.92, "electronic_permittivity": 3.68, "refractive_index_at_589_nm": 1.98, "birefringence_at_long_wavelengths": 0.009, "birefringence_at_589_nm": 0.01, "abbe_number": 23, "onset_of_direct_absorption_at_1_per_μm_eV": 4.39, "onset_above_band_gap_eV": 0.17, "onset_of_direct_absorption_at_10_per_μm_eV": 5.13, "direct_absorption_at_589_nm_per_μm": 0, "efficiency_of_an_ideal_solar_cell_0.5_μm_thick_by_direct_absorption_percent": 0.0}, "structure": {"cell": {"a": 7.293, "b": 5.985, "c": 11.008, "beta": 112.14}, "sites": [["K", "2a", 0, 0, 0], ["K", "2e", 0, 0.4983, 0.25], ["Mg", "2f", 0.5, 0.7506, 0.25], ["Mg", "4g", 0.4993, 0.25, 0.0294], ["S", "4g", 0.2887, 0.0329, 0.8319], ["S", "4g", 0.2886, 0.4656, 0.5624]], "relaxed_in": "r²SCAN+rVV10", "starting_structure": "a calculated one from the Open Quantum Materials Database"}, "ground_state": {"method": "r²SCAN+rVV10", "program": "dft", "energy_above_hull_meV_per_atom": 20, "magnetic_order": "none"}, "notes_on_the_results": {"notes": ["Every transition is moved up by 0.45 eV, which makes the least direct gap 4.34 eV, as in HSE06. The band gap in HSE06 is 4.21 eV, and without phonons nothing is absorbed between the two.", "The transition across r²SCAN+rVV10's least direct gap, at Γ, is allowed: its Kane energy 2|p|²/m is 2.29 eV, as a mean over polarisations. Another strong transition lies only 0.05 eV higher, and isn't counted.", "The polarisations' onsets lie close together: their spread, from where one reaches 1 per μm to where all do, is 0.06 eV.", "Up to 11 eV, the mean ε₂, smoothed by 0.1 eV, has peaks of 7.2 at 6.9 eV and 6.1 at 8.7 eV.", "The onsets share the error of HSE06's gap. In our tests on crystals other than halides to which it gave 4 to 6 eV, HSE06 missed 14 measured band gaps by 0.4 eV on average, nearly always too narrow, and 28 edges of absorption by as much, either way."]}, "run_times": {"this_property": ["HSE06 single point with band energies (18 atoms, 12 k-points, bands at 8 k-points): 26 s on 16 vCPUs (AMD EPYC).", "r²SCAN+rVV10 single point with independent-particle optics (18 atoms, 36 k-points, 18-point k-mesh for the optics, 154 bands, k·p interpolation between the k-points): 1.8 min on 4 vCPUs (Intel Xeon).", "r²SCAN+rVV10 single point with independent-particle optics (18 atoms, 36 k-points, 1 k-point for the optics, 41 empty bands): 51 s on 4 vCPUs (Intel Xeon).", "Together these used 18 vCPU-minutes."]}}